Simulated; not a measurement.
{"formula": "BiIn2Se4", "space_group": "P4/nnc", "property": "point defect", "of": {"defect": "N on Se's site"}, "method": {"name": "HSE06 supercell at one k-point, with the atoms held where r²SCAN+rVV10 left them after a search in PBEsol, and corrected for its size", "program": "VASP 6.6.1, with our DFT code for the band gap and the permittivities, and pydefect 0.10.1 for the correction"}, "notes": ["Charges from +1 to −1 were calculated, in a supercell of 56 atoms whose images lie 11.1 Å apart. There, at one mean-value k-point, away from Γ, VASP relaxed ten defect structures with PBEsol, and then, with r²SCAN+rVV10, the best at each charge that the defect held. A relaxation stops, often at its first step in the second functional, once it is predicted to gain under 4 meV more in the first or 8 meV in the second, and that gain is counted. One that runs out of steps may have up to 50 meV left. The size correction (after Kumagai and Oba) uses a static permittivity of 10.6 to 19.8 by axis.", "Only the nearest neighbours are listed, so longer bonds may be left out.", "The remaining notes are on the crystal's structure and ground state.", "Without spin–orbit coupling, the gap in r²SCAN+rVV10 of a compound of Pb, Bi or Po can be far wider than the real one, as it is in PbTe and Bi₂Te₃.", "With spin–orbit coupling a gap in r²SCAN+rVV10 is usually too narrow, so it needn't be nearer the real one than the gap without."], "caution": "Some of these results are doubtful; see the notes after them.", "structure": {"origin_choice": 2, "cell": {"a": 7.837, "c": 13.611}, "sites": [["Bi", "4e", 0.25, 0.25, 0.1322], ["In", "4c", 0.25, 0.75, 0.75], ["In", "4d", 0.25, 0.75, 0], ["Se", "16k", 0.064, 0.5789, 0.1257]], "relaxed_in": "r²SCAN+rVV10", "starting_structure": "a guess, made by putting other elements into another crystal's structure, and relaxing or resizing it with learned potentials"}, "values": {"host_band_gap_eV": 2.29, "stable_charges": null, "transition_levels": [{"charges": "+1/-1", "above_valence_band_eV": null, "below_conduction_band_eV": null}]}, "ground_state": {"method": "r²SCAN+rVV10", "program": "our DFT code", "energy_above_hull_meV_per_atom": 0, "magnetic_order": "none"}, "notes_on_the_results": {"notes": ["VASP then ran HSE06 on two of the defect's structures and on the perfect cell, with the atoms held. Those are the states that were stable in r²SCAN or might become so, and the hybrid hasn't tested any other charge. The valence-band top is the perfect cell's highest level, moved by r²SCAN's step from its k-point to the true top, and the gap of 2.3 eV is HSE06's by our DFT code. These values leave out spin–orbit coupling, which narrows the ground state's gap by 0.46 eV.", "As the Fermi level rises through the gap, the defect's charge seems to go from +1 to −1. (+1/−1) isn't settled: at a charge of 0, the search for a trapped hole found only one that has at most a quarter of its orbital on any one atom, and whose depth this method can't give. Such a carrier can still be a small polaron that one atom shares with its neighbours. By r²SCAN or r²SCAN+rVV10, with the self-interaction taken out, most that we examined had over two thirds of their orbital on seven atoms. Whatever that state's energy, the charges +1 and −1 cross 0.59 eV above the valence-band top and 1.70 eV below the conduction-band bottom, so the acceptor level is at least that deep. The charge of +1 may not be stable at all, since the state at a charge of 0 may lie lower.", "Counting from the valence-band top, the study from r²SCAN+rVV10's energies, in the same gap, has (+1/−1) unsettled at 0.56 eV.", "At a charge of −1, it has 2 In at 2.13 Å and 1 Bi at 2.22 Å, where Se had 2 In at 2.61 Å and 1 Bi at 2.96 Å, and lies 0.7 Å off the site. At a charge of +1, it has 2 In at 2.16 Å and 1 Bi at 2.16 Å, where Se had 2 In at 2.61 Å and 1 Bi at 2.96 Å, and lies 0.6 Å off the site, and one Bi atom has moved 1.3 Å away from the defect's site.", "At a charge of +1 at least one starting structure didn't settle, or rearranged the whole cell, and is left out.", "The remaining notes are on the crystal's structure and ground state.", "The ground state's band edges weren't searched for again with spin–orbit coupling, so its gap with that may be too wide."], "on_the_method": {"known_error": "Only two deep acceptors' levels were checked, which were 0.06 and 0.13 eV deeper than measured."}}, "run_times": {"this_property": ["Our DFT code, r²SCAN single point (28 atoms, 18 k-points): 26 s on 4 vCPUs (AMD EPYC).", "Our DFT code, r²SCAN single point (28 atoms, 75 k-points): 13 s on 16 vCPUs (AMD EPYC).", "Our DFT code, r²SCAN single point with band energies, 3 runs (28 atoms, 18 k-points): from 14 s (bands at 16 k-points) to 36 s (bands at 17 k-points) on 16 vCPUs (AMD EPYC), summing to 68 s.", "Our DFT code, HSE06 single point with band energies (28 atoms, 18 k-points, bands at 2 k-points): 4.2 min on 32 vCPUs (AMD EPYC).", "Our DFT code, r²SCAN single point with band energies (28 atoms, 32 k-points, bands at 4 k-points): 14 s on 16 vCPUs (AMD EPYC).", "Our DFT code, r²SCAN DFPT Γ-point phonons, permittivity and Born charges with their ground state (28 atoms, 16 k-points, further k-points of its own for the field's response): 2.0 min on 16 vCPUs (AMD EPYC).", "pydefect, finite-size charge corrections, 41 runs: 2 to 4 s each on 4 vCPUs, summing to 1.9 min.", "Its runs, timed or not, include those on the perfect crystal, and the semilocal search for the defect's structures."]}}